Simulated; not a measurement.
{"what": "The least recoil energy that knocks AlF off a surface, as in sputtering and in the ion step of plasma atomic layer etching", "surface": "fluorinated α-Al₂O₃(0001), with 15.3 bridging F per nm², then modified (O replaced by 2 F: 1 in the cell, or 0.7 per nm²)", "kick": "It's given to the group AlF, led by its Al, along the outward normal. All its atoms get the same velocity, whereas a real collision usually hits one. Of a recoil of the Al alone, only 59% would be the motion of the group as a whole, so its threshold could be quite different.", "series": "Other records change the material, its ending, the modifier, its coverage, the kicked atoms or the angle.", "method": "Born–Oppenheimer molecular dynamics in plane-wave PAW DFT, with r²SCAN in VASP, a cutoff of 400 eV and no dipole correction. It has Γ alone, Gaussian smearing of 0.08 eV, whose free energy it follows, and the PAW files Al, F and O.", "search": "The kicked atoms are given one common velocity, and the rest start still, at 0 K. Velocity Verlet moves them on VASP's forces, with no thermostat and a time step that keeps each move under about 0.1 Å. As bonds stretch, the electrons are solved again from spin-polarised starts, and a lower state is taken. A trial near the threshold then goes back to about where that state became the lower. The energy that it still gains is added to the outward motion of the kicked atoms and their ligands. A trial ends once the leading atom has turned back, or has come clear, with whatever it carries, by 2.5 Å more than the covalent radii's sum and at least 4 Å, or by 0.8 Å less once it's over the whole slab and pulled by under 0.2 eV/Å. One that does neither in 1.6 ps or 700 steps, or that nears the slab's next image, counts as not leaving. One that is clear counts as leaving if it has energy to spare. That is its kinetic energy along the normal, less the binding that remains and the numerical drift of the total energy, of which a hot molecule, or one with atoms that weren't kicked, is charged only its rise's share. The binding comes from the slab and the fragment calculated apart, each neutral and as it stands. Kicks are tried until one that takes it off and one that doesn't lie within 6%. That assumes that a stronger kick never does less, which can fail where the atom runs into others or can take them with it. Where that seemed likely, a weaker kick was tried too.", "limits": "This is one site and one direction, and counts only the first flight. What leaves is taken to be neutral, and the electrons stay in their lowest state that was found. Their total spin is free to change, which a real flight may be too quick for, and would then cost more. There are no vibrations, which would spread the threshold, and no spin–orbit coupling, which would lower it for a heavy open-shell atom. It isn't the ion energy at which sputtering begins, since an ion passes on only part of its energy, and that has to be turned outwards.", "check_against_measurements": "Three thresholds in r²SCAN were checked against electron-beam damage. A threshold's largest part is the energy to free an atom, which was checked by 24 elements' cohesive energies, without zero-point or spin–orbit terms. In r²SCAN those are a mean of 0.36 eV (6%) off, and the differences between elements 0.51 eV (25%), of which 94% have the right sign. The three thresholds meet the marks that were set beforehand, and those differences miss theirs, of 20%. Neither check has a surface of this sort, so it's unchecked.", "slab": "Al₄₂F₄₄O₄₁, over 137 Å². The slab was cut from the bulk crystal, with 4 Al–O₃–Al layers, of which the lowest is held. Each outer Al and its three O were replaced by three F. Its back has the same ending, which is held too. The modified layer is the lowest, in r²SCAN+rVV10 in our DFT code, of those that learned potentials proposed after 4,844 trial structures. A plasma leaves a layer that is less ordered, and often thicker. Its lattice is r²SCAN+rVV10's, from our DFT code. Its free atoms were relaxed in r²SCAN in VASP, to a largest force of 0.04 eV/Å.", "threshold_in_r²SCAN": {"eV": 17.5, "between_eV": [16.85, 17.78], "found": "where the spare energy vanishes, by interpolation", "the_Al_leaves_just_above_it_as": "AlF₂"}, "the_kicked_atoms": {"about": "In r²SCAN, before the kick. Bonds are judged by distance, up to 1.25 times the covalent radii's sum, but none is counted between a compound's cations, and only one for an H on a non-metal. Bader's charges scatter by about 0.1 e between like atoms.", "kicked_mass_Da": 46.0, "depth_of_the_Al_under_the_highest_atom_Å": 1.63, "bonds_to_the_rest_Å": {"Al–F": [1.7, 1.71, 1.72]}, "bonds_within_the_group_Å": {"Al–F": [1.63]}, "Bader_charges_e": {"the_kicked_Al": 2.53, "the_whole_group": 1.7, "mean_of_the_atoms_that_hold_it": {"F": -0.86}}, "the_slab's_gap_on_these_k_points_eV": 6.9}, "frozen_removal_energy": {"about": "The energy to take the kicked atoms far away with every atom frozen, theirs and the slab's, as single points on the r²SCAN structure. The slab and the free atoms are each neutral, and each the lowest that a few starting spins led to. The other methods start from r²SCAN's electronic states, and only rVV10 has long-range dispersion. Nothing relaxes, so it's more than a desorption energy.", "eV": {"r²SCAN": 13.19, "r²SCAN+rVV10": 13.34, "PBEsol": 12.27, "RPBE": 11.23, "HSE06": 13.59}, "the_methods": "agree that it costs energy", "spread_eV": 2.36, "spread_%_of_r²SCAN's": 17.9, "moments_in_r²SCAN_μB": {"free AlF": 0, "the slab that is left": 2.0}}, "trials_in_r²SCAN": [{"kick_eV": 14.32, "outcome": "the Al turned back", "after_fs": 205, "steps_calculated": 102, "highest_rise_of_the_group's_centre_Å": 2.61, "drift_of_the_total_energy_%_of_the_kick": 2.3}, {"kick_eV": 16.85, "outcome": "AlF₂ comes clear, but would fall back", "after_fs": 182, "steps_calculated": 99, "highest_rise_of_the_group's_centre_Å": 3.43, "kinetic_energy_along_the_normal_eV": 0.08, "binding_that_remains_eV": 0.44, "spare_eV": -0.33, "gained_by_changes_of_spin_state_eV": 0.02, "drift_of_the_total_energy_%_of_the_kick": -0.5}, {"kick_eV": 17.78, "outcome": "AlF₂ leaves", "after_fs": 129, "steps_calculated": 71, "highest_rise_of_the_group's_centre_Å": 4.25, "kinetic_energy_along_the_normal_eV": 1.5, "binding_that_remains_eV": 1.44, "spare_eV": 0.15, "gained_by_changes_of_spin_state_eV": 0.02, "drift_of_the_total_energy_%_of_the_kick": -0.8}, {"kick_eV": 18.76, "outcome": "AlF leaves", "after_fs": 96, "steps_calculated": 57, "highest_rise_of_the_group's_centre_Å": 4.53, "kinetic_energy_along_the_normal_eV": 2.44, "binding_that_remains_eV": 0.89, "spare_eV": 1.55, "gained_by_changes_of_spin_state_eV": 0.01, "drift_of_the_total_energy_%_of_the_kick": 0.0}], "the_slowest_flight_that_left": {"about": "In r²SCAN, after the kick of 17.78 eV. The rise, the kinetic energy and the pull are along the normal, for the centre of mass of the kicked atoms with any ligands that hung on them, less any that have broken away. Their moment is that within the PAW spheres, which hold only part of it.", "columns": ["fs", "rise_Å", "kinetic_energy_eV", "the_cell's_potential_energy_eV", "pull_back_eV_per_Å", "moment_μB"], "rows": [[6.27, 0.53, 15.82, 1.92, 6.59, 0.0], [12.79, 1.03, 11.98, 5.25, 8.38, 0.0], [20.15, 1.5, 8.13, 8.44, 7.65, 0.0], [29.85, 2.0, 4.71, 11.37, 6.03, 0.0], [43.74, 2.55, 3.02, 12.56, 1.98, 0.37], [59.68, 3.06, 2.09, 13.99, 1.78, 0.36], [77.67, 3.54, 1.26, 14.82, 1.72, 0.36], [104.21, 4.02, 0.37, 13.84, 3.44, 0.17]], "hardest_pull_eV_per_Å": 8.38, "at_a_rise_of_Å": 1.03, "as_AlF₂_comes_clear": {"angle_from_the_normal_deg": 9, "kinetic_energy_of_its_sideways_motion_eV": 0.04, "kinetic_energy_of_its_rotation_and_vibration_eV": 3.61, "kinetic_energy_of_the_slab_eV": 1.55, "largest_move_of_an_atom_of_the_slab_Å": 0.71}}, "tests_of_the_method": {"The frozen removal energy in r²SCAN on a shifted 2×2 mesh": {"eV": 13.19, "difference_eV": 0.0, "difference_%": 0.0}, "The frozen removal energy in r²SCAN with harder or semicore PAW files at 600 eV": {"eV": 13.11, "difference_eV": -0.08, "difference_%": -0.6}}, "structure": {"about": "In Å, with atoms counted from 0.", "cell": [[12.576, 0.0, 0.0], [-6.288, 10.891, 0.0], [0.0, 0.0, 22.7]], "symbols": ["F", "F", "F", "F", "F", "F", "F", "F", "F", "F", "F", "F", "F", "F", "F", "F", "F", "F", "F", "F", "F", "Al", "Al", "Al", "Al", "Al", "Al", "Al", "Al", "Al", "Al", "Al", "Al", "Al", "Al", "O", "O", "O", "O", "O", "O", "O", "O", "O", "O", "O", "O", "O", "O", "O", "O", "O", "O", "O", "O", "O", "Al", "Al", "Al", "Al", "Al", "Al", "Al", "Al", "Al", "Al", "Al", "Al", "Al", "Al", "O", "O", "O", "O", "O", "O", "O", "O", "O", "O", "O", "O", "O", "O", "O", "O", "O", "O", "O", "Al", "Al", "Al", "Al", "Al", "Al", "Al", "Al", "Al", "Al", "Al", "Al", "Al", "Al", "F", "F", "F", "F", "F", "F", "F", "F", "F", "F", "F", "F", "F", "F", "F", "F", "F", "F", "F", "F", "F", "O", "F", "F"], "positions": [[10.91, 0.64, 2.0], [2.077, 10.684, 2.0], [-0.618, 2.905, 2.0], [9.472, 2.679, 2.0], [0.489, 5.791, 2.0], [-2.563, 5.307, 2.0], [4.082, 8.903, 2.0], [4.981, 4.235, 2.0], [-1.516, 7.573, 2.0], [-4.002, 7.347, 2.0], [5.521, 6.863, 2.0], [2.975, 6.017, 2.0], [6.568, 9.129, 2.0], [-0.409, 10.459, 2.0], [1.928, 3.751, 2.0], [-3.462, 9.975, 2.0], [7.466, 4.461, 2.0], [6.419, 2.195, 2.001], [1.03, 8.419, 2.001], [3.873, 1.349, 2.001], [1.388, 1.123, 2.001], [3.594, 10.373, 2.824], [4.492, 5.705, 2.824], [0.001, 7.261, 2.824], [-4.49, 8.817, 2.824], [8.984, 4.149, 2.824], [5.391, 1.038, 2.824], [0.899, 2.593, 2.824], [10.777, 2.076, 3.147], [-2.698, 6.743, 3.147], [5.399, 8.289, 3.159], [1.787, 5.186, 3.143], [0.896, 9.856, 3.149], [2.695, 0.515, 3.148], [6.296, 3.642, 3.163], [4.194, 7.145, 4.071], [2.282, 2.108, 4.066], [7.881, 3.164, 4.035], [6.956, 7.838, 4.095], [9.607, 0.917, 4.068], [4.279, 0.085, 4.066], [-0.214, 1.633, 4.068], [-4.777, 10.259, 4.068], [-1.109, 6.302, 4.066], [2.482, 9.414, 4.069], [0.619, 4.036, 4.067], [-0.275, 8.704, 4.066], [5.114, 2.488, 4.068], [10.375, 3.658, 4.064], [4.979, 9.887, 4.074], [5.867, 5.259, 4.102], [6.775, 0.553, 4.066], [-3.095, 8.355, 4.034], [1.385, 6.777, 4.064], [8.728, 5.58, 4.048], [3.368, 4.731, 4.057], [8.083, 1.554, 4.879], [-0.909, 4.668, 4.881], [2.674, 7.787, 4.88], [3.588, 3.091, 4.883], [-1.802, 9.338, 4.877], [-0.005, 0.004, 4.882], [7.289, 6.194, 5.003], [8.971, 4.133, 5.414], [-0.02, 7.265, 5.426], [5.399, 1.039, 5.426], [0.89, 2.603, 5.425], [4.421, 5.67, 5.352], [3.59, 10.38, 5.426], [-4.493, 8.812, 5.418], [0.205, 5.637, 6.246], [-2.307, 5.145, 6.237], [6.557, 9.444, 6.27], [2.968, 6.338, 6.244], [9.198, 2.507, 6.236], [-1.54, 7.897, 6.235], [11.189, 0.486, 6.253], [-0.688, 10.298, 6.244], [3.879, 1.685, 6.241], [-0.627, 3.235, 6.247], [3.816, 8.748, 6.264], [1.306, 8.263, 6.243], [6.7, 2.045, 6.238], [2.206, 3.597, 6.245], [8.358, 0.112, 6.248], [-3.19, 9.835, 6.234], [4.699, 4.112, 6.243], [7.45, 4.738, 6.145], [8.308, 7.219, 6.171], [10.769, 2.089, 7.165], [1.782, 5.184, 7.169], [-2.81, 6.738, 7.105], [2.707, 0.526, 7.161], [5.39, 8.361, 7.209], [0.888, 9.863, 7.169], [6.334, 3.717, 7.096], [3.618, 3.127, 7.478], [-0.926, 4.7, 7.474], [2.689, 7.783, 7.471], [-1.814, 9.314, 7.467], [8.069, 1.579, 7.473], [0.008, 0.036, 7.479], [7.175, 6.231, 9.086], [3.097, 4.585, 8.316], [-1.94, 3.528, 8.311], [0.592, 4.38, 8.316], [-2.884, 8.174, 8.293], [2.596, 1.962, 8.313], [1.677, 6.626, 8.317], [-1.451, 6.164, 8.284], [-4.772, 10.6, 8.319], [9.585, 1.265, 8.316], [4.23, 7.47, 8.31], [5.274, 9.768, 8.35], [-0.294, 9.02, 8.308], [7.053, 0.413, 8.315], [-2.286, 10.791, 8.309], [-0.495, 1.493, 8.317], [2.201, 9.245, 8.316], [5.646, 6.769, 6.228], [5.152, 2.855, 8.283], [7.605, 3.082, 8.291], [8.698, 5.878, 8.413], [6.101, 5.121, 8.352], [1.112, 0.969, 6.247], [6.686, 7.71, 8.351], [7.132, 6.269, 10.713]], "held_atoms": [0, 1, 2, 3, 4, 5, 6, 7, 8, 9, 10, 11, 12, 13, 14, 15, 16, 17, 18, 19, 20, 21, 22, 23, 24, 25, 26, 27], "kicked_atoms": [102, 126], "direction_of_the_kick": [0, 0, 1], "moves_of_over_0.2_Å_by_the_end_of_the_trial_at_17.78_eV": {"O 72": [-0.01, -0.04, 0.2], "O 86": [0.09, 0.12, 0.32], "Al 93": [0.17, -0.08, 0.42], "Al 95": [0.0, 0.28, 0.65], "Al 102": [0.45, -0.17, 4.32], "F 109": [-0.43, -0.15, 0.11], "F 113": [-0.13, 0.11, 0.11], "F 120": [0.04, -0.08, 0.19], "F 122": [-0.38, 0.28, 3.66], "F 123": [0.17, 0.04, 0.51], "F 125": [0.25, 0.18, 0.44], "F 126": [0.32, -0.18, 4.15]}}, "run_times": ["r²SCAN relaxation in VASP (127 atoms): 358 s on 32 vCPUs (AMD EPYC).", "single point in VASP (r²SCAN), 9 runs (124 to 127 atoms): 107 to 2,038 s each on 32 vCPUs (AMD EPYC, Intel Xeon).", "single points of a free atom or molecule in VASP, in several spin states (r²SCAN), 5 runs (2 to 3 atoms): 34 to 324 s each on 16 vCPUs (AMD EPYC, Intel Xeon).", "a leg of a r²SCAN trajectory in VASP, 12 runs (127 atoms): 2,758 to 5,667 s each on 32 vCPUs (AMD EPYC, Intel Xeon).", "single points in VASP (r²SCAN, r²SCAN+rVV10, PBEsol, RPBE), 2 runs (125 to 127 atoms): 167 to 2,038 s each on 32 vCPUs (Intel Xeon).", "single points of a free atom or molecule in VASP, in several spin states (r²SCAN, r²SCAN+rVV10, PBEsol, RPBE) (2 atoms): 66 s on 16 vCPUs (Intel Xeon).", "r²SCAN single point in VASP, with Bader's charges by critic2 (127 atoms): 117 s on 32 vCPUs (Intel Xeon).", "single points in VASP (r²SCAN, HSE06), 2 runs (125 to 127 atoms): 546 to 2,973 s each on 32 vCPUs (AMD EPYC, Intel Xeon).", "single points of a free atom or molecule in VASP, in several spin states (r²SCAN, HSE06) (2 atoms): 61 s on 16 vCPUs (AMD EPYC)."]}